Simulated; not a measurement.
{"formula": "CuInS2", "space_group": "P-4m2", "property": "phonon spectrum", "method": {"name": "harmonic phonons by finite displacements in r²SCAN", "program": "The DFT code for the forces and phonopy 4.13 for the interpolation, with our own scripts for the force constants and sums", "known_error": "In our tests of r²SCAN on insulators without moments, the highest optical frequency at Γ, without any longitudinal shift, was typically 1.3% from the measured one (91 crystals) and the entropy at 298 K 1.2% (62), with nine in ten within about 6 and 4%, but one soft polar mode was 30% too low."}, "notes": ["The force constants are from frozen waves at 8 distinct wavevectors, on a superlattice that is at least 10 Å across.", "The LO–TO splitting is from Born charges and ε∞ found by perturbation theory with r²SCAN.", "The optical frequencies at Γ are without the shift of the longitudinal modes.", "The sums over the modes are given whether or not the crystal survives to each temperature, and leave out anharmonicity and thermal expansion.", "An instability between the calculated wavevectors could be missed, as could a weak one to a uniform strain.", "The Debye temperature is that of a Debye spectrum with the same mean frequency, and can lie far from the usual one, which rests on the sound waves.", "The dispersion's lines are in the reciprocal axes of the conventional cell, and run from Γ up to the wave that doubles the primitive cell. A point with * is interpolated, which is least sure for the lowest branches, and can make a real mode imaginary. At ζ = 0 the longitudinal modes have their shift for that direction.", "The remaining notes are on the crystal's structure and ground state.", "r²SCAN puts Cu's and Ag's filled d levels too high, so such a compound's gap is typically 0.6 to 1.1 eV too narrow, and can close."], "values": {"has_imaginary_modes": false, "highest_frequency_cm-1": 349, "optical_frequencies_at_gamma_cm-1": [67, 67, 134, 224, 224, 283, 302, 302, 306], "highest_longitudinal_frequency_at_gamma_cm-1": 329, "frequencies_at_zone_boundary_cm-1": {"R": [48, 54, 55, 64, 137, 141, 233, 261, 294, 294, 309, 330], "Z": [53, 53, 64, 64, 111, 113, 237, 237, 268, 300, 300, 338], "X": [56, 58, 82, 85, 134, 136, 236, 274, 284, 297, 301, 349], "M": [64, 65, 84, 84, 151, 151, 256, 288, 300, 300, 319, 329], "A": [74, 79, 94, 94, 145, 145, 270, 276, 304, 304, 308, 344]}, "dispersion_cm-1": {"(ζ, 0, 0)": {"ζ = 0": [0, 0, 0, 67, 68, 134, 224, 240, 283, 302, 306, 329], "ζ = 1/8*": [21, 31, 51, 68, 76, 135, 226, 246, 284, 301, 302, 334], "ζ = 1/4*": [36, 57, 68, 86, 93, 136, 231, 258, 287, 296, 301, 342], "ζ = 3/8*": [48, 65, 74, 88, 120, 139, 235, 270, 286, 298, 298, 348], "ζ = 1/2": [56, 58, 82, 85, 134, 136, 236, 274, 284, 297, 301, 349]}, "(ζ, ζ, 0)": {"ζ = 0": [0, 0, 0, 67, 68, 134, 224, 240, 283, 302, 306, 329], "ζ = 1/8*": [37, 41, 65, 76, 76, 134, 232, 248, 284, 298, 306, 336], "ζ = 1/4": [58, 67, 86, 87, 115, 137, 247, 265, 289, 291, 313, 342], "ζ = 3/8*": [64, 73, 82, 87, 143, 146, 255, 281, 294, 297, 317, 336], "ζ = 1/2": [64, 65, 84, 84, 151, 151, 256, 288, 300, 300, 319, 329]}, "(0, 0, ζ)": {"ζ = 0": [0, 0, 0, 67, 67, 136, 224, 224, 302, 302, 306, 310], "ζ = 1/8*": [20, 20, 34, 67, 67, 135, 225, 225, 294, 302, 302, 320], "ζ = 1/4*": [36, 36, 65, 66, 66, 132, 230, 230, 282, 301, 301, 330], "ζ = 3/8*": [48, 48, 65, 65, 92, 125, 235, 235, 272, 300, 300, 336], "ζ = 1/2": [53, 53, 64, 64, 111, 113, 237, 237, 268, 300, 300, 338]}}, "density_of_states": {"bin_width_cm-1": 20, "percent_of_modes": [0, 1, 7, 18, 9, 2, 10, 3, 0, 0, 0, 4, 7, 6, 12, 13, 5, 3]}, "mean_frequency_cm-1": 190, "mean_frequency_by_element_cm-1": {"Cu": 108, "In": 124, "S": 263}, "debye_temperature_of_the_mean_frequency_K": 364, "widest_gap_cm-1": 73, "branch_groups": [{"branches": 6, "range_cm-1": [0, 151], "kinetic_energy_percent": {"Cu": 46, "In": 42, "S": 13}}, {"branches": 6, "range_cm-1": [224, 349], "kinetic_energy_percent": {"S": 87}}], "zero_point_energy_meV_per_atom": 35.3, "vibrational_free_energy_meV_per_atom": {"50 K": 34, "100 K": 30, "200 K": 11, "298 K": -19, "600 K": -152, "1000 K": -387}, "vibrational_entropy_J_per_K_mol_atoms": {"50 K": 4.6, "100 K": 12.2, "200 K": 24.5, "298 K": 33.2, "600 K": 49.9, "1000 K": 62.4}, "isochoric_heat_capacity_J_per_K_mol_atoms": {"50 K": 7.8, "100 K": 14.3, "200 K": 20.8, "298 K": 22.9, "600 K": 24.4, "1000 K": 24.7}, "isochoric_specific_heat_at_298_K_J_per_g_K": 0.377, "mean_on_site_force_constant_N_per_m": {"Cu": 55, "In": 154, "S": 142}, "rms_displacement_along_one_axis_at_298_K_Å": {"Cu": 0.133, "In": 0.103, "S": 0.1}, "rms_displacement_along_one_axis_at_0_K_Å": {"Cu": 0.055, "In": 0.041, "S": 0.051}, "rms_displacement_by_axis_at_298_K_Å": {"Cu": {"c": 0.137, "perpendicular to c": 0.13}, "In": {"c": 0.105, "perpendicular to c": 0.102}, "S": {"c": 0.097, "perpendicular to c": 0.101}}}, "measured": ["Measured on CuInS2 (chalcopyrite, I-42d): Debye temperature 273 K (low-temperature limit, T to 0 K).", "Measured on CuInS2 (I-42d): Debye temperature 273 K (T -> 0 K).", "Measured on CuInS2 (I-42d): highest zone-centre phonon 328 cm⁻¹ (infrared spectroscopy)."], "structure": {"cell": {"a": 3.932, "c": 5.49}, "sites": [["Cu", "1a", 0, 0, 0], ["In", "1c", 0.5, 0.5, 0.5], ["S", "2g", 0, 0.5, 0.2222]], "relaxed_in": "r²SCAN", "starting_structure": "a calculated one from the Open Quantum Materials Database"}, "ground_state": {"method": "r²SCAN", "program": "dft", "energy_above_hull_meV_per_atom": 0, "magnetic_order": "none"}, "notes_on_the_results": {"notes": ["The zone's boundary is listed only where a wave doubles the cell. The softest mode there has 83% of its kinetic energy on In and 17% on S, and moves the atoms mostly perpendicular to c. In moves furthest."]}, "run_times": {"this_property": ["r²SCAN single point, 7 runs (4 atoms, 768 k-points): 10 to 30 s each on 4 vCPUs (AMD EPYC), summing to 2.5 min.", "r²SCAN single point, 21 runs: from 12 s (8 atoms, 384 k-points) to 37 s (16 atoms, 192 k-points) on 16 vCPUs (AMD EPYC), summing to 7.3 min.", "r²SCAN DFPT permittivity and Born charges with their ground state (4 atoms, 490 k-points, 5,415-point k-mesh for the density and further k-points of its own for the field's response): 59 s on 4 vCPUs (AMD EPYC).", "phonopy, phonon spectrum and thermal properties from given force constants (4 atoms): 2 s on 4 vCPUs (AMD EPYC).", "phonopy, phonon density of states from given force constants (4 atoms): 1 s on 4 vCPUs (AMD EPYC).", "phonopy, phonon dispersion from given force constants (4 atoms): 2 s on 4 vCPUs (AMD EPYC).", "Together these used 2.2 vCPU-hours."]}}